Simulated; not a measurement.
{"formula": "LiGaNpCl6", "space_group": "P4_2nm", "property": "magnetic ground state among collinear orders", "method": {"name": "r²SCAN+U (U = 1 eV on Np)", "program": "dft", "known_error": "Our tests don't give its error for the magnetic order of a compound of Np or Pu, and it can choose the wrong order, or give one to a crystal that really has none."}, "notes": ["The moments are spins alone, and a site's is that within a sphere whose radius is about 0.4 of its atom's shortest bond.", "The values with spin–orbit coupling rest on a further run, with no atom moved and the spins started along c. All the others leave it out. A small change in an actinide's spin doesn't show that the coupling matters little.", "The moments on neptunium are the spins alone, without the orbital moment, which opposes the spin and is usually as large or larger. The real moments on neptunium, and their order, may be quite different, or they may vanish."], "caution": "Some of these results are doubtful; see the notes after them.", "structure": {"cell": {"a": 6.452, "c": 12.163}, "sites": [["Li", "2a", 0, 0, 0], ["Ga", "2a", 0, 0, 0.3336], ["Np", "2a", 0, 0, 0.6715], ["Cl", "4c", 0.183, 0.183, 0.8388], ["Cl", "4c", 0.2065, 0.2065, 0.5219], ["Cl", "4c", 0.2128, 0.2128, 0.1563]], "relaxed_in": "r²SCAN+U (U = 1 eV on Np)", "starting_structure": "a calculated one from the Alexandria database"}, "values": {"magnetic_order": "ferromagnetic", "kind_of_order_is_decided_in_this_method": false, "net_moment_μB_per_formula_unit": 3.0, "magnetisation_T": 0.14, "site_moments_μB": {"Np": 2.89}, "with_spin_orbit": {"sizes_of_spin_moments_μB": {"Np": 2.75}, "net_spin_moment_μB_per_formula_unit": 2.88}, "without_it_on_the_same_k_points": {"sizes_of_spin_moments_μB": {"Np": 2.89}, "net_spin_moment_μB_per_formula_unit": 3.0}, "list_of_orders": [{"order": "parallel spins", "energy_meV_per_magnetic_atom": 0}, {"order": "spins opposed in none of the Np–Np pairs at 6.45 Å and half at 7.60 Å", "energy_meV_per_magnetic_atom": 0.1}, {"order": "spins opposed in none of the Np–Np pairs at 6.45 Å and all at 7.60 Å", "energy_meV_per_magnetic_atom": 0.2}, {"order": "spins opposed in half of the Np–Np pairs at 6.45 Å and half at 7.60 Å", "energy_meV_per_magnetic_atom": 0.3}, {"order": "spins opposed in all of the Np–Np pairs at 6.45 Å and none at 7.60 Å", "energy_meV_per_magnetic_atom": 0.4}]}, "ground_state": {"method": "r²SCAN+U", "program": "dft", "energy_above_hull_meV_per_atom": 200}, "notes_on_the_results": {"notes": ["By their coarse meshes of k-points, the list's energies can be several meV off.", "The lowest orders that were compared lie within 1 meV per magnetic atom of each other, so in this method the crystal would order only below about 10 K, if at all, unless other pairs of spins couple more strongly.", "The magnetic order is undecided, since the lowest states are too close to rank with confidence. One of them has opposed spins and no net moment, and the values are for another.", "This is the lowest state found from eight collinear starts. The list's distances and energies, per Np, are from rougher runs with fewer k-points, on the structure relaxed from parallel spins. With the full k-points, and relaxed only where that promised a gain, the best other state of short period (spins opposed in none of the pairs at 6.45 Å and all at 7.60 Å) lies 0.2 meV per Np higher. An order that turns over less often, as with two layers up and two down, or unevenly, as with one spin in four, lies closer to parallel spins, at +0.1 meV per Np with the full k-points, but isn't counted as the best other state. The list leaves out further states, from +0.4 up.", "The electrons with a U may settle in several states, and this is the lowest that a search found in this cell."]}}